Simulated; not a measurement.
{"formula": "PbFe12O19", "space_group": "P6_3/mmc", "property": "the gap in a hybrid made for molecules, with unscreened exchange at long range", "method": {"name": "a long-range corrected hybrid, starting from the crystal as relaxed in r²SCAN+U (U = 2.5 eV on Fe)", "program": "dft", "settings": {"hybrid": "LC-wPBE"}, "run_in": "LC-ωPBE", "as_run": ["The DFT code calculated the crystal as relaxed in r²SCAN+U, with no atom moved and in its magnetic order, in LC-ωPBE, which has no exact exchange at short range and 100% at long range, on PBE."], "in_general": "CAM-B3LYP (Yanai et al., 2004) and LC-ωPBE (Vydrov and Scuseria, 2006) lack a crystal's screening. Spin–orbit coupling and zero-point motion are left out. Allowing for those, in our tests CAM-B3LYP's gaps were 1 to 3 eV too wide in semiconductors and main-group oxides, and LC-ωPBE's 4 to 5, reaching 5 and 7 with partly filled d shells. CAM-B3LYP was within about 1 eV in alkali halides and alkaline-earth fluorides. The DFT code gives the levels and the moments. Our own scripts find the band edges, taking levels between the k-mesh's points from a like hybrid of shorter range.", "caveats": ["Spin–orbit coupling, which is left out, may narrow this gap. In our tests on 186 insulators with lead, pooled over methods from PBE and r²SCAN to hybrids and G₀W₀, it took 0.3 eV off the gap in the median, and up to 1.4."]}, "notes": ["The DFT code calculated the crystal as relaxed in r²SCAN+U, with no atom moved and in its magnetic order, in LC-ωPBE, which has no exact exchange at short range and 100% at long range, on PBE."], "values": {"band_gap_by_LC-ωPBE_in_eV": 8.05}, "structure": {"cell": {"a": 5.906, "c": 23.056}, "sites": [["Pb", "2c", "1/3", "2/3", 0.25], ["Fe", "2a", 0, 0, 0], ["Fe", "2b", 0, 0, 0.25], ["Fe", "4f", "1/3", "2/3", 0.5272], ["Fe", "4f", "1/3", "2/3", 0.6909], ["Fe", "12k", 0.1687, 0.3374, 0.1091], ["O", "4e", 0, 0, 0.152], ["O", "4f", "1/3", "2/3", 0.0552], ["O", "6h", 0.8178, 0.6356, 0.25], ["O", "12k", 0.1568, 0.3136, 0.5525], ["O", "12k", 0.4966, 0.9932, 0.1507]], "relaxed_in": "r²SCAN+U (U = 2.5 eV on Fe)", "starting_structure": "a calculated one from the Materials Project"}, "notes_on_the_results": {"notes": ["Band gap (LC-ωPBE): 8.05 eV, from the top of the valence bands at Γ in the majority spin to the bottom of the conduction bands at Γ in the other. The least direct gap within one spin is 8.33 eV, at Γ. Spin–orbit coupling, which is left out, may narrow this gap. In our tests on 186 insulators with lead, pooled over methods from PBE and r²SCAN to hybrids and G₀W₀, it took 0.3 eV off the gap in the median, and up to 1.4. r²SCAN+U's own gap is 1.88 eV, and its least direct gap within one spin is 2.18 eV.", "Moments in LC-ωPBE: Fe1 4.02 (3.96 before), Fe2 3.79 (3.75 before), Fe3 3.81 (3.75 before), Fe4 3.98 (3.90 before), Fe5 3.94 (3.89 before), O1 0.37 (0.38 before), O5 0.18 (0.18 before) μB, with a net moment of 20.00 μB per formula unit."]}, "run_times": {"this_calculation": ["LC-ωPBE single point (64 atoms, 9 k-points, spin-polarised): 7.5 min on 32 vCPUs (Intel Xeon).", "The DFT code, double-range-separated hybrid single point with band energies (64 atoms, 9 k-points, bands at 1 k-point, spin-polarised): 9.7 min on 32 vCPUs (AMD EPYC).", "Together these used 9.2 vCPU-hours."]}}